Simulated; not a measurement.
{"formula": "EuCr2As2", "space_group": "I4/mmm", "property": "surface energy and work function", "of": {"face": "(0 0 1)", "termination": "half a plane of Eu, with As at 1.55 Å beneath it as cut"}, "method": {"name": "r²SCAN on a slab", "program": "dft", "known_error": "In our r²SCAN tests on four faces of Fe and Ni, work functions were 0.25 to 1.0 eV too low, and Fe's mean surface energy matched measurement; other magnets' are untested."}, "notes": ["The slab was started in the crystal's magnetic order, and no other was tried at the face.", "The surface stress is rough: in our test on one face of a metal, it went from 0.8 to 1.9 N/m with the mesh and the thickness.", "The moments are sizes, for each element's outermost atoms, however deep those lie. Each is within a sphere whose radius is about 0.4 of its atom's shortest bond, so a change in that bond at the face changes the value by that alone.", "The cut leaves half of one plane on each side, and a face that ends in a whole plane can have very different values.", "The slab is bare and stoichiometric. A learned potential (PET-OMat) chose its cut and starting positions, from which r²SCAN relaxed it. A reconstruction may have been missed, and no other thickness was tried.", "The remaining notes are on the crystal's structure and ground state.", "r²SCAN puts Eu's filled 4f levels too high, which narrows the gap of a compound of divalent Eu or closes it, and its volume can be 5% too small.", "r²SCAN can give a metal moments that are too large, or that the real one lacks, and can choose the wrong order.", "r²SCAN's large moments on Cr made several metals' volumes over 5% too large in our tests."], "caution": "The crystal's structure or ground state is in some doubt; see the notes after the results.", "values": {"surface_energy_J_per_m2": 0.81, "work_function_eV": 2.39, "tensile_surface_stress_averaged_over_directions_N_per_m": 0.4, "outer_atoms_move_out_from_slab_middle_A": {"Eu": -0.49}, "moment_within_spheres_of_topmost_atoms_μB": {"Eu": 6.81, "Cr": 3.13}, "their_moment_within_spheres_in_the_crystal_μB": {"Eu": 6.81, "Cr": 3.13}}, "structure": {"cell": {"a": 4.045, "c": 12.203}, "sites": [["Eu", "2a", 0, 0, 0], ["Cr", "4d", 0, 0.5, 0.25], ["As", "4e", 0, 0, 0.3728]], "relaxed_in": "r²SCAN", "starting_structure": "a calculated one from the Materials Project", "slab": {"atoms": 20, "thickness_A": 12.2, "surface_cell": {"a": 4.04, "b": 8.1, "gamma": 90.0}}}, "ground_state": {"method": "r²SCAN", "program": "dft", "energy_above_hull_meV_per_atom": 0, "magnetic_order": "antiferromagnetic"}, "notes_on_the_results": {"notes": ["The cut breaks 24.4 Eu–As (3.25 Å) and 24.4 Eu–Cr (3.65 to 3.67 Å) bonds per nm², for the two new faces together.", "The remaining notes are on the crystal's structure and ground state.", "In its magnetic order, a distortion shifts atoms by up to 0.01 Å, which is averaged out in the structure that is given."]}, "run_times": {"this_property": ["The learned potential PET-OMat, first guess at the structure, which DFT may not use (10 atoms): 12 s on 4 vCPUs (AMD EPYC).", "The learned potential PET-OMat, screening and relaxations of candidate slabs, 3 runs (at most 96 atoms): from 49 s (1 face) to 2.4 min (13 faces) on 16 vCPUs (AMD EPYC), summing to 4.4 min.", "r²SCAN relaxation in a fixed cell, 3 runs (spin-polarised, cell with vacuum): from 52 s (30 atoms, 27 k-points, 5 steps) to 2.5 min (40 atoms, 27 k-points, 8 steps) on 16 vCPUs (AMD EPYC), summing to 4.3 min.", "r²SCAN single point, 6 runs (spin-polarised): from 46 s (10 atoms, 1,190 k-points) to 2.4 min (40 atoms, 56 k-points, cell with vacuum) on 16 vCPUs (AMD EPYC), summing to 7.8 min.", "Together these used 4.4 vCPU-hours.", "These runs were for 3 cuts of its faces together."]}}